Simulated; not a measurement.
{"formula": "Y7ScO12", "space_group": "C2/c", "property": "thermal expansion", "method": {"name": "the quasi-harmonic approximation to first order (Grüneisen's relation), by finite displacements in r²SCAN", "program": "The DFT code for the forces and stresses, with our own scripts for the phonons and their sums", "known_error": "In our test of r²SCAN on 31 insulators without moments, mostly simple and all bonded in three dimensions, the mean coefficient near 300 K was typically 9% from the measured one, and nine in ten were within 20%, while the seven whose axes were compared, all uniaxial, were typically 1 × 10⁻⁶/K off along an axis and 4 at worst, which a crystal that expands more may exceed."}, "notes": ["The phonons are frozen waves at 2 special wavevectors, in supercells of up to 80 atoms, with the crystal pulled and pushed by up to 0.8%.", "The modes and the stiffness are kept as at 0 K, so above 300 K a real crystal's coefficient usually rises further than these do.", "The full quasi-harmonic approximation, which lets the crystal soften as it swells and here, as a simplification, takes each frequency as a straight line in the strain, tends to overshoot in insulators.", "The listed modes are at the volume of 0 K, and their Grüneisen parameters are for pressure from all sides. A single mode's is less sure than a group's, above all at a low frequency.", "Left out are defects, melting and other changes of phase, and any anharmonicity beyond the modes' shift with strain.", "A mean coefficient is over the directions, and at one temperature unless a range is named. The bulk moduli are Reuss's bound. Those at 0 and 300 K are the static lattice's at those temperatures' volumes, so they have only the softening that comes from swelling. The modes are grouped by frequency, and their Grüneisen parameters are weighted by heat capacity. Those, the thermal pressures and any compliances are at the volume of 0 K with zero-point motion, and the mean coefficient is the thermal pressure over three times the modulus there.", "Wavevectors q are in the reciprocal axes of the conventional cell.", "The remaining notes are on the crystal's structure and ground state.", "The gap in r²SCAN is typically 20 to 30% too narrow, by our tests."], "values": {"mean_linear_expansion_at_300_K_1e-6_per_K": 6.9, "expansion_by_axis_at_300_K_1e-6_per_K": {"a": 6.7, "b": 6.7, "c": 7.1}, "principal_expansions_at_300_K_1e-6_per_K": [6.7, 6.7, 7.4], "mean_linear_expansion_by_temperature_1e-6_per_K": {"100 K": 2.2, "200 K": 5.5, "300 K": 6.9, "400 K": 7.6, "500 K": 8.0, "700 K": 8.3, "1000 K": 8.5, "1300 K": 8.6}, "mean_linear_expansion_from_300_to_1000_K_1e-6_per_K": 8.1, "fully_quasi_harmonic_expansion_at_300_K_1e-6_per_K": 7.1, "mean_gruneisen_parameter_at_300_K": 1.34, "mean_frequency_by_third_of_the_modes_cm-1": {"lowest": 164, "middle": 321, "highest": 485}, "gruneisen_parameter_by_third_of_the_modes": {"lowest": 1.0, "middle": 1.7, "highest": 1.4}, "part_of_mean_expansion_by_third_of_the_modes_1e-6_per_K": {"lowest": 2.1, "middle": 3.0, "highest": 1.9}, "thermal_pressure_at_300_K_MPa_per_K": 3.1, "zero_point_swelling_percent_of_volume": 0.64, "volume_at_300_K_Å3_per_atom": 14.67, "density_at_300_K_g_per_cm3": 4.86, "static_bulk_modulus_GPa": 151, "bulk_modulus_at_0_K_GPa": 147, "bulk_modulus_at_300_K_GPa": 146, "heat_capacity_at_constant_pressure_at_300_K_J_per_K_mol_atoms": 20.3, "specific_heat_at_300_K_J_per_g_K": 0.472, "calculated_wavevectors": [{"at": "q = (1/2, 1/2, 0)", "percent_of_zone": 50.0, "modes_as_cm-1_and_gruneisen_parameter": [[71, -0.5], [76, -0.3], [84, 0.6], [90, 0.6], [103, -0.1], [111, 0.2], [119, 0.2], [122, 0.1], [128, 0.6], [129, 0.6], [135, 0.7], [136, 0.6], [138, 0.5], [141, 0.8], [147, 1.4], [152, 1.0], [158, 1.0], [159, 1.1], [161, 1.1], [163, 1.0], [165, 1.0], [167, 1.2], [170, 1.0], [172, 1.0], [177, 1.19], [178, 1.14], [184, 1.49], [185, 1.57], [188, 1.08], [195, 0.99], [201, 1.57], [205, 1.98], [214, 1.6], [221, 1.61], [226, 1.72], [229, 1.59], [235, 2.18], [239, 2.17], [249, 1.69], [255, 3.24], [261, 1.51], [267, 2.09], [268, 1.58], [272, 1.48], [277, 1.36], [277, 1.8], [281, 2.32], [289, 1.69], [290, 1.79], [292, 1.99], [295, 2.26], [296, 1.81], [300, 1.86], [301, 1.66], [303, 1.82], [307, 1.79], [308, 1.8], [315, 1.78], [316, 1.41], [321, 1.54], [322, 1.65], [324, 1.45], [327, 1.81], [330, 1.79], [333, 1.67], [335, 1.55], [337, 2.07], [348, 1.61], [349, 1.44], [350, 1.34], [355, 1.48], [356, 1.83], [356, 1.46], [359, 1.48], [361, 1.58], [363, 1.62], [366, 1.79], [371, 1.46], [372, 1.65], [375, 1.53], [386, 1.28], [387, 1.38], [389, 1.34], [394, 1.49], [399, 1.28], [400, 1.38], [402, 1.24], [407, 1.49], [407, 1.49], [410, 1.38], [417, 1.21], [420, 1.14], [433, 1.2], [435, 1.37], [441, 1.63], [452, 1.59], [454, 1.7], [456, 1.61], [463, 1.57], [465, 1.61], [470, 1.52], [477, 1.5], [478, 1.5], [481, 1.52], [521, 1.06], [526, 1.04], [533, 1.14], [533, 1.09], [549, 1.18], [553, 1.14], [560, 1.19], [565, 1.24], [569, 1.24], [574, 1.22], [577, 1.23], [581, 1.27], [597, 1.3], [599, 1.38], [607, 1.36], [615, 1.27]]}, {"at": "q = (1/2, 1/2, 1/2)", "percent_of_zone": 50.0, "modes_as_cm-1_and_gruneisen_parameter": [[72, -0.4], [74, -0.4], [86, 0.6], [88, 0.7], [106, 0.0], [108, 0.2], [121, 0.3], [124, 0.3], [127, 0.3], [131, 0.4], [135, 0.5], [136, 0.8], [138, 0.6], [139, 0.9], [146, 1.0], [150, 1.0], [153, 0.9], [158, 1.2], [162, 1.4], [165, 0.9], [165, 1.1], [167, 1.0], [173, 1.27], [174, 1.04], [175, 1.19], [178, 1.14], [185, 1.41], [186, 1.44], [193, 1.48], [194, 1.59], [199, 1.14], [200, 1.3], [217, 1.41], [221, 1.81], [227, 1.73], [229, 2.09], [233, 1.7], [235, 1.94], [249, 2.01], [255, 2.2], [260, 1.92], [270, 2.13], [271, 1.8], [273, 1.37], [277, 1.66], [279, 2.36], [280, 2.37], [284, 2.06], [290, 1.85], [290, 1.71], [292, 1.63], [297, 1.86], [299, 2.0], [299, 1.96], [305, 1.7], [308, 1.39], [311, 1.47], [313, 1.66], [316, 1.84], [321, 1.63], [322, 1.76], [327, 1.63], [328, 1.7], [333, 1.61], [333, 1.82], [338, 1.76], [338, 1.6], [343, 1.43], [347, 1.75], [347, 1.62], [352, 1.69], [354, 1.58], [357, 1.34], [358, 1.39], [361, 1.72], [362, 1.54], [368, 1.5], [373, 1.6], [373, 1.62], [375, 1.56], [385, 1.46], [386, 1.41], [392, 1.42], [396, 1.33], [399, 1.28], [399, 1.07], [403, 1.53], [403, 1.33], [408, 1.37], [410, 1.7], [419, 1.1], [419, 1.18], [430, 1.24], [437, 1.23], [445, 1.66], [447, 1.66], [454, 1.67], [458, 1.62], [462, 1.51], [466, 1.63], [472, 1.55], [473, 1.53], [479, 1.51], [481, 1.46], [524, 1.09], [526, 1.01], [531, 1.07], [534, 1.2], [549, 1.12], [552, 1.18], [563, 1.27], [566, 1.19], [569, 1.2], [574, 1.24], [579, 1.23], [579, 1.25], [596, 1.32], [601, 1.37], [607, 1.28], [614, 1.33]]}]}, "structure": {"cell": {"a": 14.833, "b": 10.518, "c": 10.51, "beta": 134.84}, "sites": [["Y", "4a", 0, 0, 0], ["Y", "4e", 0, 0.2203, 0.25], ["Y", "4e", 0, 0.7117, 0.25], ["Y", "8f", 0.216, 0.2514, 0.7176], ["Y", "8f", 0.2461, 0.4981, 0.5302], ["Sc", "4b", 0, 0.5, 0], ["O", "8f", 0.0903, 0.3738, 0.4571], ["O", "8f", 0.1003, 0.1314, 0.7436], ["O", "8f", 0.1262, 0.364, 0.0338], ["O", "8f", 0.1314, 0.1403, 0.2296], ["O", "8f", 0.1356, 0.41, 0.7628], ["O", "8f", 0.1408, 0.1008, 0.5104]], "relaxed_in": "r²SCAN", "starting_structure": "an ordered model of a disordered alloy, made by putting other elements into a structure from the Materials Project or the Crystallography Open Database and relaxing it with the learned potential PET-OMat"}, "ground_state": {"method": "r²SCAN", "program": "dft", "energy_above_hull_meV_per_atom": 14, "magnetic_order": "none"}, "notes_on_the_results": {"notes": ["As a check, a set that samples the zone more coarsely (one special wavevector, in a supercell of 80 atoms) gives a mean coefficient of 6.9 × 10⁻⁶/K and a mean Grüneisen parameter of 1.34. In one direction the two sets' coefficients differ by up to 0.2 × 10⁻⁶/K. Both sets were chosen by the learned potentials PET-OMAD and PET-MAD, which give 7.5 and 7.5 × 10⁻⁶/K for the mean coefficient, on structures that the potentials relaxed and DFT didn't.", "In the coarser set of wavevectors, the Grüneisen parameters of the groups of modes differ by up to 0.04, and their mean frequencies by up to 1%.", "Modes with a negative Grüneisen parameter cancel under 1% of what the rest adds to the mean coefficient. In the coarser set that share is 1%.", "In so low a symmetry the expansion's principal directions needn't be the cell's axes. That of the lowest coefficient lies at 5° to a, 90° to b and 50° to c, and that of the highest at 85° to a, 90° to b and 40° to c. At the rate that holds at 300 K, β changes by −0.02° for each 1000 K.", "In DFT the crystal has no imaginary mode at the wavevectors that were calculated for these numbers, near the volume that zero-point motion gives it. It is stable throughout the zone in the learned potentials PET-OMAD, PET-MAD and PET-OMat, on structures that the potentials relaxed and DFT didn't.", "A separate calculation of its harmonic spectrum, by frozen waves, found no imaginary mode at its own wavevectors."]}, "run_times": {"this_property": ["The learned potential PET-OMAD, relaxation, and quasi-harmonic phonons in supercells (40-atom unit cell): 8.6 min on 16 vCPUs (AMD EPYC).", "The learned potential PET-MAD, relaxation, and quasi-harmonic phonons in supercells (40-atom unit cell): 12 min on 16 vCPUs (AMD EPYC).", "The learned potential PET-OMat, relaxation, and quasi-harmonic phonons in supercells (40-atom unit cell): 6.6 min on 16 vCPUs (Intel Xeon).", "r²SCAN single point, 1324 runs: from 10 s (40 atoms, 45 k-points) to 2.3 min (80 atoms, 12 k-points) on 16 vCPUs, summing to 14 h.", "Together these used 230 vCPU-hours."]}}